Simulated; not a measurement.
{"formula": "WSe2", "space_group": "P6_3/mmc", "property": "relaxed structure and formation energy", "method": {"name": "r²SCAN+rVV10", "program": "our DFT code", "known_error": "On layered crystals in our tests, it missed measured formation enthalpies by 0.08 eV per atom and volumes by 1.9% on average. Its competing phases and elements may have used one too. Put on one zero, their energies agreed within 0.13 meV per atom in nine of ten, but about one magnetic run in fifty ended in another state."}, "notes": ["A learned potential took the relaxation's first steps, and DFT finished it. No distortion of lower symmetry was looked for, except any that an order of spins or orbitals brings, so the crystal may be unstable against one.", "The values with spin–orbit coupling rest on a further run, with no atom moved. All the others leave it out. In our tests on six compounds, our DFT code and VASP differed by 0.01 eV per atom on average in the coupling's effect on the formation energy.", "The hull is built from a list of measured and predicted phases of these elements, in the same method. Most of those were relaxed by a learned potential and then loosely by DFT, which in a few left the potential's cell as it was.", "In our tests the cohesive energies of 22 transition metals missed by 0.4 eV per atom on average, and a compound carries its elements' errors in proportion.", "The formation energy is relative to bcc W and trigonal Se.", "The list of phases keeps few compounds that are far from stable, so others may well be bound, and the lowest mixture would then be lower.", "The gap in r²SCAN+rVV10 is typically 20 to 30% too narrow, by our tests."], "values": {"formation_energy_eV_per_atom": -0.614, "energy_above_hull_meV_per_atom": 0, "cohesive_energy_eV_per_atom": 5.21, "band_gap_eV": 1.12, "gap_is_direct": false, "least_direct_gap_eV": 1.61, "density_g_per_cm3": 9.15, "volume_Å3_per_atom": 20.67, "magnetic_order": "none", "formation_energy_with_spin_orbit_eV_per_atom": -0.59, "band_gap_with_spin_orbit_eV": 1.04, "least_direct_gap_with_spin_orbit_eV": 1.39, "dimensions_of_bonding": 2, "is_polar": false, "nearest_neighbours_Å": {"W–Se": 2.53}, "neighbours": {"W": "6 Se at 2.53 Å and 6 W at 3.30 Å [WSe₆ trigonal prism]", "Se": "3 W at 2.53 Å"}, "lowest_mixture_of_other_formulas": [{"formula": "Se", "share_of_atoms": 0.667}, {"formula": "W", "share_of_atoms": 0.333}], "energy_above_that_mixture_meV_per_atom": -614}, "measured": ["Measured at an unlisted temperature: a = 3.282 Å and c = 12.960 Å (Schutte et al., Journal of Solid State Chemistry, 1987; COD 9012193). The relaxed volume is 2.6% larger. In the measured cell, the relaxed fractional coordinates put every atom within 0.03 Å of its measured place.", "The measured enthalpy of formation is −0.64 eV per atom, at 298 K, taken here to be of the form with space group P6_3/mmc (quoted by Wikipedia).", "The measured band gap is 1.25 eV, an indirect gap, at an unstated temperature, taken here to be of the form with space group P6_3/mmc (quoted by Guo et al., Structural Dynamics, 2022).", "The measured least direct gap is 1.69 eV, as the energy of the A exciton, extrapolated to 0 K, by reflectance contrast spectroscopy, on a flake 20 nm thick (Arora et al., arXiv:1503.01682, 2015).", "The measured binding energy of the exciton is about 0.055 eV, from the exciton series in reflectance, on a single crystal (quoted by Mitioglu et al., arXiv:1506.03905, 2015).", "The measured spin–orbit splitting of the valence-band top is 0.49 eV, at K, at about 30 K, by angle-resolved photoemission, on a single crystal (Zhao et al., arXiv:1912.03893, 2019).", "The measured Debye temperature is about 235 K, from the low-temperature heat capacity (Kriener et al., arXiv:1502.05466, 2015).", "The measured thermal conductivity of the lattice is 2.45 W/(m K), along c, by time-domain thermoreflectance, on a single crystal (Qian et al., arXiv:1802.10009, 2018).", "The measured thermal conductivity of the lattice is 40 W/(m K), in the basal plane, by time-domain thermoreflectance, on a single crystal (Qian et al., arXiv:1802.10009, 2018).", "The measured highest Raman-active phonon that isn't an LO mode is about 310 cm⁻¹, by Raman scattering, on a bulk crystal (Luo et al., Physical Review B, 2013).", "The measured refractive index is about 3.99, for light of 1,550 nm polarised in the basal plane, by spectroscopic ellipsometry, on an exfoliated multilayer flake (Munkhbat et al., ACS Photonics, 2022).", "The measured birefringence is about 1.34, optically negative, for light of 1,550 nm, by spectroscopic ellipsometry, on an exfoliated multilayer flake (Munkhbat et al., ACS Photonics, 2022).", "A measured enthalpy of formation is usually for about 298 K, and from the elements in their standard states. It includes zero-point motion and the heat that the compound and its elements take up from 0 K, which a calculated formation energy leaves out.", "A measured gap includes the effects of vibrations and of spin–orbit coupling, which usually narrow it, and an optical one is lower again by the exciton's binding. Where the gap is indirect, a value that isn't said to be direct or indirect may be the lowest direct gap.", "Measured: band gap 1.2 eV (indirect).", "Measured: band gap 1.23 eV.", "Measured: cohesive energy 5.13 eV per atom (heats of formation).", "Measured: density 9.2 g/cm³.", "Measured: density 9 g/cm³ (hexagonal).", "Measured: density 9.35 g/cm³ (2H).", "Measured: formation enthalpy -190 kJ/mol (at 298 K).", "Measured: formation enthalpy -185.3 kJ/mol (298 K).", "Measured: formation enthalpy -185.5 kJ/mol (powder, 298.15 K, fluorine combustion calorimetry).", "Measured: smallest direct gap 1.78 eV (2H, single crystal, 117 K, A exciton series limit, n = 2 to 5, thickness above 200 nm, exciton absorption series).", "Measured: smallest direct gap 1.69 eV (0 K, reflectance of the A exciton).", "Measured: volume 20.15 Å³/atom (diffraction).", "Measured: volume 20.26 Å³/atom (diffraction)."], "structure": {"cell": {"a": 3.3, "c": 13.149}, "sites": [["W", "2c", "1/3", "2/3", 0.25], ["Se", "4f", "1/3", "2/3", 0.6233]], "relaxed_in": "r²SCAN+rVV10", "before_relaxation": {"source": "a measured one from the Crystallography Open Database", "space_group": "P6_3/mmc", "cell": {"a": 3.282, "c": 12.96}, "sites": [["W", "2c", "1/3", "2/3", 0.25], ["Se", "4f", "1/3", "2/3", 0.6211]]}}, "notes_on_the_results": {"notes": ["Through its 6 Se, W shares edges with 6 W.", "The strongest bonds, judged by their lengths, form layers, and the shortest contact between those is Se–Se at 3.76 Å.", "Another structure of this formula, one from the Materials Project in space group P-3m1, lies 19 meV per atom above the crystal.", "No moments survive from a start with parallel spins.", "The band gap is indirect, from Γ to a point near k = (0.18, 0.18, 0). The least direct gap lies at K. Here k is in the reciprocal axes of the conventional cell."]}, "run_times": {"relaxation_and_ground_state": ["Our DFT code, r²SCAN+rVV10 single point, 2 runs (6 atoms): 5 s (72 k-points) and 12 s (98 k-points, spin-polarised) on 4 vCPUs (Intel Xeon).", "Our DFT code, r²SCAN+rVV10 relaxation, 3 runs (6 atoms): from 3 s (98 k-points, 2 steps) to 14 s (363 k-points, 4 steps) on 4 vCPUs, summing to 25 s.", "Our DFT code, r²SCAN+rVV10 single point with band energies, 2 runs (6 atoms, 98 k-points): 7 s (bands at 70 k-points) and 11 s (bands at 27 k-points) on 4 vCPUs (Intel Xeon).", "Our DFT code, r²SCAN+rVV10+SOC single point with band energies (6 atoms, 72 k-points, bands at 9 k-points): 26 s on 4 vCPUs (Intel Xeon).", "Together these used 5.7 vCPU-minutes."]}}